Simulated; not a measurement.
{"material": "amorphous La₂₉Hf₂₆Al₂₄Zr₂₁ oxynitride with 6% N", "family": "amorphous high-κ oxides", "design": {"base": "Hf", "second": "Al", "second_percent": 24, "third": "La", "third_percent": 29, "fourth": "Zr", "fourth_percent": 21, "nitrogen": 6}, "nominal_atomic_percent": {"Al": 8.94, "Hf": 9.69, "La": 10.8, "N": 3.76, "O": 58.98, "Zr": 7.82}, "method": "One cell of this glass, which learned potentials quenched from the melt and DFT then relaxed. One cell's values scatter about the glass's. Springs kept the hot anions from pairing. So fast a quench leaves more disorder than a real glass has, and the composition may really crystallise or unmix. VASP then calculated the cells in r²SCAN+rVV10 at one k-point, without spin. A cell counts as relaxed if no force is over 0.15 eV/Å. A learned potential proposes how the ions follow a strain or a field, and directions in which it slides are pinned. That can leave one cell's modulus a fifth too high. The moduli are Voigt's averages, an upper bound. Neighbours are counted within 1.32 times the cation's usual distance to its three nearest anions, and their means are over the cations. The mean bond length averages each kind of bond's median. The formation energy is from the elements' crystals and molecules, whose runs had their own cutoff and k-meshes, with no correction. The electrons' responses are plain r²SCAN's. The spectrum is of independent electrons on a finer mesh, with the empty bands raised by HSE06's shift. Tauc's line is fitted where α is 30,000 to 200,000 per cm, and no gap is given where it ends well below the cells' lowest transitions. The index is at 633 nm, from ε∞ in a finite field, with that spectrum's dispersion.", "check_against_measurements": {"summary": "Against measurements on dense films and bulk glasses of oxides and oxynitrides, this method's mean error, and its root-mean-square error in a change, were: density 1% low and 5% (45 cases); Young's modulus 18% low and 21% (29 cases); index 1% high and 3% (34 cases); dielectric constant κ 3% low and 37% (76 cases); Tauc gap 13% low and 23% (31 cases, and 1 with no value). Over amorphous materials of all sorts, they were 1% high and 2% for 50 bond lengths, and 1% high and 13% for 53 coordination numbers. No formation energy or thermal conductivity was compared.", "properties": {"density": {"bar": "met", "least_change_taken_as_resolved": "12%"}, "Young's modulus": {"bar": "missed, with an error in a change of 21% (23% among films), against a bar of 11% and 64% for predicting no change", "least_change_taken_as_resolved": "26%"}, "refractive index": {"bar": "missed, with an error in a change of 4.1% among films, against a bar of 3.5% and 19% for predicting no change", "least_change_taken_as_resolved": "7%"}, "dielectric constant κ": {"bar": "missed, with an error in a change of 37% (45% among films), against a bar of 15% and 90% for predicting no change", "least_change_taken_as_resolved": "57%"}, "Tauc gap": {"bar": "missed, with an error in a change of 23%, against a bar of 9% and 39% for predicting no change", "least_change_taken_as_resolved": "26%"}, "mean bond length": {"bar": "missed, with an error in a change of 2.7% among films, against a bar of 2% and 22% for predicting no change", "least_change_taken_as_resolved": "4%"}, "mean coordination number": {"bar": "missed, with an error in a change of 13% (15% among films), against a bar of 10% and 69% for predicting no change", "least_change_taken_as_resolved": "17%"}}}, "atoms_in_the_cell": {"Al": 9, "Hf": 10, "La": 11, "N": 4, "O": 60, "Zr": 8}, "density_g_per_cm3": 6.296, "youngs_modulus_gpa": 109.275, "mean_coordination": 6.0, "mean_bond_length_angstrom": 2.196, "formation_energy_ev_per_atom": -3.465, "bulk_modulus_gpa": 100.755, "shear_modulus_gpa": 41.416, "failures": [], "structure_from_the_learned_potential": {"cubic_cell_side_angstrom": 11.198, "positions_angstrom": {"Al": [[6.422, 5.514, 2.923], [3.739, 5.939, 3.55], [4.076, 0.835, 5.392], [9.225, 9.039, 7.612], [5.602, 4.833, 5.718], [2.06, 7.805, 1.852], [1.031, 1.865, 5.632], [8.909, 2.335, 6.544], [9.521, 6.672, 8.665]], "Hf": [[8.914, 0.201, 1.339], [7.123, 9.544, 10.741], [1.705, 10.655, 0.86], [0.495, 2.92, 0.233], [3.412, 6.92, 7.418], [8.762, 1.882, 9.945], [9.779, 10.954, 5.113], [8.806, 5.494, 0.005], [6.739, 7.281, 8.052], [0.218, 4.542, 6.742]], "La": [[3.193, 3.258, 8.422], [8.668, 6.116, 5.086], [2.936, 2.688, 2.882], [3.299, 10.137, 8.516], [4.798, 8.59, 4.832], [4.785, 6.386, 0.011], [9.835, 2.718, 3.269], [10.512, 9.299, 10.302], [1.087, 6.147, 10.13], [6.83, 11.075, 7.689], [6.664, 4.094, 8.609]], "N": [[8.015, 2.001, 8.08], [7.836, 6.055, 9.424], [8.993, 10.738, 3.277], [7.766, 8.996, 8.895]], "O": [[10.766, 2.065, 9.644], [8.12, 3.647, 10.657], [4.945, 6.223, 8.695], [10.91, 9.254, 4.742], [1.616, 11.036, 6.878], [5.262, 1.516, 4.294], [6.473, 7.181, 3.473], [2.118, 5.349, 7.543], [1.171, 2.622, 7.347], [0.695, 3.536, 2.212], [2.679, 6.539, 0.694], [8.488, 9.97, 6.278], [6.763, 5.736, 6.69], [9.372, 3.987, 6.264], [4.69, 0.199, 6.901], [11.183, 5.974, 5.371], [6.844, 10.748, 1.425], [1.179, 8.634, 0.442], [3.695, 1.245, 9.539], [7.663, 1.978, 2.215], [3.495, 10.587, 4.521], [10.837, 10.638, 1.289], [4.372, 6.054, 5.243], [0.529, 7.127, 2.584], [5.584, 10.428, 9.786], [1.569, 9.556, 2.764], [0.418, 3.386, 4.893], [0.515, 0.541, 4.484], [6.601, 1.696, 10.651], [2.44, 4.842, 3.674], [3.392, 7.576, 3.072], [9.69, 4.893, 3.254], [9.887, 1.927, 0.893], [10.608, 5.318, 8.375], [8.219, 1.435, 5.096], [10.594, 4.621, 0.122], [1.87, 3.882, 10.305], [9.034, 7.84, 3.272], [5.305, 4.184, 10.62], [4.804, 2.109, 1.408], [10.584, 8.101, 8.324], [1.825, 1.46, 1.054], [3.63, 10.381, 0.539], [2.697, 7.856, 8.951], [1.246, 10.871, 9.873], [4.806, 5.119, 2.374], [10.024, 6.981, 10.534], [2.765, 1.97, 5.191], [5.174, 8.372, 7.211], [6.708, 4.548, 4.341], [10.084, 10.602, 8.238], [6.388, 8.077, 0.716], [2.644, 8.419, 6.097], [8.646, 7.344, 7.089], [7.315, 5.159, 1.442], [8.591, 11.135, 10.499], [6.419, 9.937, 3.927], [5.001, 3.685, 6.902], [10.407, 1.342, 6.44], [8.846, 9.14, 0.975]], "Zr": [[1.68, 9.934, 5.025], [7.394, 8.775, 2.517], [0.478, 5.309, 3.504], [4.76, 0.703, 11.084], [0.317, 0.712, 8.276], [6.877, 0.701, 3.595], [6.405, 3.208, 0.795], [10.613, 8.99, 2.674]]}}, "structure_relaxed_by_dft": {"cubic_cell_side_angstrom": 11.182, "positions_angstrom": {"Al": [[6.4, 5.52, 2.922], [3.718, 5.952, 3.579], [4.072, 0.832, 5.365], [9.216, 9.02, 7.594], [5.596, 4.816, 5.716], [2.04, 7.816, 1.871], [1.026, 1.855, 5.629], [8.899, 2.335, 6.52], [9.512, 6.657, 8.66]], "Hf": [[8.903, 0.211, 1.331], [7.115, 9.526, 10.739], [1.69, 10.645, 0.828], [0.506, 2.935, 0.225], [3.427, 6.901, 7.4], [8.764, 1.884, 9.93], [9.75, 10.93, 5.108], [8.796, 5.49, 0.025], [6.741, 7.246, 8.048], [0.236, 4.544, 6.73]], "La": [[3.187, 3.263, 8.404], [8.664, 6.081, 5.076], [2.947, 2.683, 2.891], [3.294, 10.089, 8.479], [4.786, 8.613, 4.85], [4.77, 6.363, 0.021], [9.857, 2.69, 3.27], [10.474, 9.295, 10.278], [1.091, 6.177, 10.124], [6.816, 11.054, 7.709], [6.651, 4.069, 8.606]], "N": [[8.009, 2.0, 8.066], [7.818, 6.032, 9.422], [8.961, 10.699, 3.265], [7.776, 8.973, 8.896]], "O": [[10.768, 2.07, 9.629], [8.13, 3.642, 10.662], [4.94, 6.185, 8.677], [10.881, 9.249, 4.729], [1.614, 11.06, 6.844], [5.244, 1.544, 4.273], [6.447, 7.182, 3.501], [2.115, 5.344, 7.516], [1.161, 2.631, 7.338], [0.721, 3.533, 2.204], [2.678, 6.547, 0.734], [8.457, 9.949, 6.272], [6.759, 5.713, 6.684], [9.368, 3.986, 6.247], [4.701, 0.143, 6.846], [11.17, 5.97, 5.351], [6.818, 10.731, 1.423], [1.146, 8.61, 0.44], [3.699, 1.242, 9.505], [7.683, 1.968, 2.19], [3.47, 10.59, 4.471], [10.816, 10.634, 1.269], [4.356, 6.053, 5.277], [0.512, 7.117, 2.58], [5.564, 10.388, 9.774], [1.551, 9.546, 2.741], [0.424, 3.382, 4.886], [0.502, 0.55, 4.458], [6.603, 1.692, 10.622], [2.443, 4.829, 3.694], [3.342, 7.59, 3.132], [9.675, 4.873, 3.231], [9.901, 1.928, 0.879], [10.593, 5.302, 8.363], [8.221, 1.436, 5.066], [10.598, 4.635, 0.141], [1.89, 3.909, 10.289], [9.015, 7.801, 3.248], [5.296, 4.163, 10.613], [4.818, 2.092, 1.423], [10.583, 8.081, 8.302], [1.836, 1.462, 1.038], [3.626, 10.354, 0.539], [2.726, 7.818, 8.967], [1.247, 10.848, 9.854], [4.778, 5.147, 2.386], [9.995, 6.981, 10.506], [2.76, 1.97, 5.197], [5.174, 8.352, 7.217], [6.686, 4.543, 4.332], [10.07, 10.582, 8.216], [6.392, 8.039, 0.719], [2.651, 8.457, 6.141], [8.634, 7.329, 7.082], [7.281, 5.149, 1.439], [8.568, 11.119, 10.474], [6.396, 9.944, 3.932], [5.001, 3.659, 6.89], [10.396, 1.34, 6.428], [8.825, 9.136, 0.973]], "Zr": [[1.666, 9.92, 4.998], [7.379, 8.765, 2.531], [0.481, 5.295, 3.485], [4.747, 0.698, 11.069], [0.317, 0.72, 8.257], [6.851, 0.711, 3.57], [6.416, 3.196, 0.804], [10.578, 8.978, 2.654]]}}, "run_times": ["melt and quench on the learned potential PET-MAD-S 1.6 (with VASP's single points, to correct its pressure), 6 runs (97 to 102 atoms): 3,882 to 5,061 s each on 4 vCPUs (Intel Xeon).", "r²SCAN+rVV10 relaxation in VASP, 6 runs (97 to 102 atoms): 356 to 609 s each on 16 vCPUs (AMD EPYC, Intel Xeon).", "r²SCAN response to a field in VASP, 4 runs (102 atoms): 2,538 to 3,317 s each on 16 vCPUs (AMD EPYC).", "r²SCAN+rVV10 force constants in VASP, 4 runs (102 atoms): 740 to 1,702 s each on 16 vCPUs (AMD EPYC).", "r²SCAN+rVV10 elastic constants in VASP, 6 runs (97 to 102 atoms): 1,021 to 2,567 s each on 16 vCPUs (AMD EPYC, Intel Xeon).", "HSE06 levels in VASP, 4 runs (102 atoms): 275 to 439 s each on 16 vCPUs (AMD EPYC).", "r²SCAN optical spectrum in VASP, 4 runs (102 atoms): 582 to 1,305 s each on 16 vCPUs (AMD EPYC, Intel Xeon)."]}